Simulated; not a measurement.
{"series": "the step X–H → H in one of that atom's back bonds (X is the site's own atom), at the dangling bonds in a stack of Al₂O₃ on Si(001)", "what_changes": "the site", "about": "These values are gathered from the members' own records, and the series may have further members that aren't given here. A pair of members is compared in the methods that have both. The methods disagree on it if two put it in opposite orders, each by more than any stated margin, and it's otherwise too close to tell if one is within that margin. Signs are counted likewise. A percentage is null where the mean size is within the margin. Agreement between methods doesn't show that they're right.", "quantities": [{"quantity": "the barrier from the start, in eV", "methods_and_checks": ["Plane-wave PAW DFT, with waves that fade out about a cutoff of 510 eV and end at 561, the one k-point (¼, ¼, ¼) and 0.01 eV of Gaussian smearing. A learned potential proposed each route, and r²SCAN and HSE06 each relaxed its ends and its elastic band, unless a member's note says otherwise. The other hybrids are single points on HSE06's path, and the other functionals on r²SCAN's. Each member has its own lowest route, so the partner atoms can differ, as well as what the series changes. A route has a start and an end. Each is this route's own local minimum, with the reactants or the products side by side, and their lowest form can lie well under it. Against 10 measured activation energies of H₂'s reaction with dangling bonds and of the H's loss, with zero-point terms, HSE06 was 0.35 eV off on average (16% of their size). That missed our marks, but beat predicting no change between like cases. The others' mean misses were: HISS 0.36 eV (17%), r²SCAN 0.39 eV (18%). At the Si and Ge of a channel, its barriers counted from H₂ in the gas were on average 0.33 eV too low (21%), and its energies to free an H atom 0.48 eV too high (18%). Some of the measured barriers count from H₂ dissolved in the oxide, which could move that first error by 0.1 eV (6%) either way. Those are all in Si, SiGe, SiC or SiO₂, and no other material's, passivant's or step's energy was checked. On Al₂O₃ on Si(001): The disorder of so small a cell leaves a built-in field of about 0.7 V/nm in the film, in HSE06, which shifts its levels with depth."], "members": [{"member": "a dangling bond on Si, backed by three Si, at H108, 0.9 Å into the Si from interface 1, the upper (001) face of Si under Al₂O₃", "HSE06": 1.78, "HISS": 1.95, "r²SCAN": 1.66, "RPBE": 1.58}, {"member": "a dangling bond on Si, backed by three Si, at H126, 0.5 Å into the Si from interface 2, the lower (001) face of Si under Al₂O₃", "HSE06": 1.69, "HISS": 1.84, "r²SCAN": 1.6, "RPBE": 1.54}, {"member": "a dangling bond on Si, backed by two Si and one O, at H114, 0.6 Å into the Si from interface 1, the upper (001) face of Si under Al₂O₃", "HSE06": 2.06, "HISS": 2.28, "r²SCAN": 1.98, "RPBE": 1.87}, {"member": "a dangling bond on Si, backed by two Si and one O, at H120, 0.6 Å into the Si from interface 2, the lower (001) face of Si under Al₂O₃", "HSE06": 2.09, "HISS": 2.29, "r²SCAN": 2.01, "RPBE": 1.91}], "agreement": {"margin": 0.05, "all methods": {"on_each_member's_sign": {"agree": 4, "disagree": 0}, "on_each_pair's_order": {"agree": 4, "disagree": 0, "too_close_to_tell": 2}}, "HISS against HSE06": {"on_each_member's_sign": {"agree": 4, "disagree": 0}, "on_each_pair's_order": {"agree": 5, "disagree": 0, "too_close_to_tell": 1}, "mean_difference": 0.185, "mean_absolute_difference_as_percent_of_the_mean_size": 9.7, "mean_absolute_difference_in_changes_between_members_as_percent_of_their_mean_size": 16.2}, "r²SCAN against HSE06": {"on_each_member's_sign": {"agree": 4, "disagree": 0}, "on_each_pair's_order": {"agree": 5, "disagree": 0, "too_close_to_tell": 1}, "mean_difference": -0.0925, "mean_absolute_difference_as_percent_of_the_mean_size": 4.9, "mean_absolute_difference_in_changes_between_members_as_percent_of_their_mean_size": 8.8}, "RPBE against HSE06": {"on_each_member's_sign": {"agree": 4, "disagree": 0}, "on_each_pair's_order": {"agree": 4, "disagree": 0, "too_close_to_tell": 2}, "mean_difference": -0.18, "mean_absolute_difference_as_percent_of_the_mean_size": 9.4, "mean_absolute_difference_in_changes_between_members_as_percent_of_their_mean_size": 10.8}}}, {"quantity": "the reverse barrier, in eV", "methods_and_checks": ["Plane-wave PAW DFT, with waves that fade out about a cutoff of 510 eV and end at 561, the one k-point (¼, ¼, ¼) and 0.01 eV of Gaussian smearing. A learned potential proposed each route, and r²SCAN and HSE06 each relaxed its ends and its elastic band, unless a member's note says otherwise. The other hybrids are single points on HSE06's path, and the other functionals on r²SCAN's. Each member has its own lowest route, so the partner atoms can differ, as well as what the series changes. A route has a start and an end. Each is this route's own local minimum, with the reactants or the products side by side, and their lowest form can lie well under it. Against 10 measured activation energies of H₂'s reaction with dangling bonds and of the H's loss, with zero-point terms, HSE06 was 0.35 eV off on average (16% of their size). That missed our marks, but beat predicting no change between like cases. The others' mean misses were: HISS 0.36 eV (17%), r²SCAN 0.39 eV (18%). At the Si and Ge of a channel, its barriers counted from H₂ in the gas were on average 0.33 eV too low (21%), and its energies to free an H atom 0.48 eV too high (18%). Some of the measured barriers count from H₂ dissolved in the oxide, which could move that first error by 0.1 eV (6%) either way. Those are all in Si, SiGe, SiC or SiO₂, and no other material's, passivant's or step's energy was checked. On Al₂O₃ on Si(001): The disorder of so small a cell leaves a built-in field of about 0.7 V/nm in the film, in HSE06, which shifts its levels with depth."], "members": [{"member": "a dangling bond on Si, backed by three Si, at H108, 0.9 Å into the Si from interface 1, the upper (001) face of Si under Al₂O₃", "HSE06": 0.83, "HISS": 0.93, "r²SCAN": 0.71, "RPBE": 0.66}, {"member": "a dangling bond on Si, backed by three Si, at H126, 0.5 Å into the Si from interface 2, the lower (001) face of Si under Al₂O₃", "HSE06": 0.28, "HISS": 0.33, "r²SCAN": 0.27, "RPBE": 0.25}, {"member": "a dangling bond on Si, backed by two Si and one O, at H114, 0.6 Å into the Si from interface 1, the upper (001) face of Si under Al₂O₃", "HSE06": 0.08, "HISS": 0.11, "r²SCAN": 0.04, "RPBE": 0.03}, {"member": "a dangling bond on Si, backed by two Si and one O, at H120, 0.6 Å into the Si from interface 2, the lower (001) face of Si under Al₂O₃", "HSE06": 0.06, "HISS": 0.1, "r²SCAN": 0.04, "RPBE": 0.06}], "agreement": {"margin": 0.05, "all methods": {"on_each_member's_sign": {"agree": 2, "disagree": 0, "too_close_to_tell": 2}, "on_each_pair's_order": {"agree": 5, "disagree": 0, "too_close_to_tell": 1}}, "HISS against HSE06": {"on_each_member's_sign": {"agree": 4, "disagree": 0}, "on_each_pair's_order": {"agree": 5, "disagree": 0, "too_close_to_tell": 1}, "mean_difference": 0.055, "mean_absolute_difference_as_percent_of_the_mean_size": 17.6, "mean_absolute_difference_in_changes_between_members_as_percent_of_their_mean_size": 8.8}, "r²SCAN against HSE06": {"on_each_member's_sign": {"agree": 2, "disagree": 0, "too_close_to_tell": 2}, "on_each_pair's_order": {"agree": 5, "disagree": 0, "too_close_to_tell": 1}, "mean_difference": -0.0475, "mean_absolute_difference_as_percent_of_the_mean_size": 15.2, "mean_absolute_difference_in_changes_between_members_as_percent_of_their_mean_size": 13.9}, "RPBE against HSE06": {"on_each_member's_sign": {"agree": 3, "disagree": 0, "too_close_to_tell": 1}, "on_each_pair's_order": {"agree": 5, "disagree": 0, "too_close_to_tell": 1}, "mean_difference": -0.0625, "mean_absolute_difference_as_percent_of_the_mean_size": 20.0, "mean_absolute_difference_in_changes_between_members_as_percent_of_their_mean_size": 21.1}}}, {"quantity": "the reaction energy, in eV", "methods_and_checks": ["Plane-wave PAW DFT, with waves that fade out about a cutoff of 510 eV and end at 561, the one k-point (¼, ¼, ¼) and 0.01 eV of Gaussian smearing. A learned potential proposed each route, and r²SCAN and HSE06 each relaxed its ends and its elastic band, unless a member's note says otherwise. The other hybrids are single points on HSE06's path, and the other functionals on r²SCAN's. Each member has its own lowest route, so the partner atoms can differ, as well as what the series changes. A route has a start and an end. Each is this route's own local minimum, with the reactants or the products side by side, and their lowest form can lie well under it. Against 10 measured activation energies of H₂'s reaction with dangling bonds and of the H's loss, with zero-point terms, HSE06 was 0.35 eV off on average (16% of their size). That missed our marks, but beat predicting no change between like cases. The others' mean misses were: HISS 0.36 eV (17%), r²SCAN 0.39 eV (18%). At the Si and Ge of a channel, its barriers counted from H₂ in the gas were on average 0.33 eV too low (21%), and its energies to free an H atom 0.48 eV too high (18%). Some of the measured barriers count from H₂ dissolved in the oxide, which could move that first error by 0.1 eV (6%) either way. Those are all in Si, SiGe, SiC or SiO₂, and no other material's, passivant's or step's energy was checked. On Al₂O₃ on Si(001): The disorder of so small a cell leaves a built-in field of about 0.7 V/nm in the film, in HSE06, which shifts its levels with depth."], "members": [{"member": "a dangling bond on Si, backed by three Si, at H108, 0.9 Å into the Si from interface 1, the upper (001) face of Si under Al₂O₃", "HSE06": 0.95, "HISS": 1.02, "r²SCAN": 0.95, "RPBE": 0.91}, {"member": "a dangling bond on Si, backed by three Si, at H126, 0.5 Å into the Si from interface 2, the lower (001) face of Si under Al₂O₃", "HSE06": 1.41, "HISS": 1.51, "r²SCAN": 1.34, "RPBE": 1.29}, {"member": "a dangling bond on Si, backed by two Si and one O, at H114, 0.6 Å into the Si from interface 1, the upper (001) face of Si under Al₂O₃", "HSE06": 1.98, "HISS": 2.16, "r²SCAN": 1.94, "RPBE": 1.84}, {"member": "a dangling bond on Si, backed by two Si and one O, at H120, 0.6 Å into the Si from interface 2, the lower (001) face of Si under Al₂O₃", "HSE06": 2.03, "HISS": 2.19, "r²SCAN": 1.96, "RPBE": 1.85}], "agreement": {"margin": 0.05, "all methods": {"on_each_member's_sign": {"agree": 4, "disagree": 0}, "on_each_pair's_order": {"agree": 5, "disagree": 0, "too_close_to_tell": 1}}, "HISS against HSE06": {"on_each_member's_sign": {"agree": 4, "disagree": 0}, "on_each_pair's_order": {"agree": 5, "disagree": 0, "too_close_to_tell": 1}, "mean_difference": 0.128, "mean_absolute_difference_as_percent_of_the_mean_size": 8.0, "mean_absolute_difference_in_changes_between_members_as_percent_of_their_mean_size": 10.2}, "r²SCAN against HSE06": {"on_each_member's_sign": {"agree": 4, "disagree": 0}, "on_each_pair's_order": {"agree": 5, "disagree": 0, "too_close_to_tell": 1}, "mean_difference": -0.045, "mean_absolute_difference_as_percent_of_the_mean_size": 2.8, "mean_absolute_difference_in_changes_between_members_as_percent_of_their_mean_size": 6.3}, "RPBE against HSE06": {"on_each_member's_sign": {"agree": 4, "disagree": 0}, "on_each_pair's_order": {"agree": 5, "disagree": 0, "too_close_to_tell": 1}, "mean_difference": -0.12, "mean_absolute_difference_as_percent_of_the_mean_size": 7.5, "mean_absolute_difference_in_changes_between_members_as_percent_of_their_mean_size": 11.5}}}, {"quantity": "the top's height over the separated reactants, with the site neutral, any molecule in the gas and any carrier at the band edge of Si, in eV", "methods_and_checks": ["Plane-wave PAW DFT, with waves that fade out about a cutoff of 510 eV and end at 561, the one k-point (¼, ¼, ¼) and 0.01 eV of Gaussian smearing. A learned potential proposed each route, and r²SCAN and HSE06 each relaxed its ends and its elastic band, unless a member's note says otherwise. The other hybrids are single points on HSE06's path, and the other functionals on r²SCAN's. Each member has its own lowest route, so the partner atoms can differ, as well as what the series changes. A route has a start and an end. Each is this route's own local minimum, with the reactants or the products side by side, and their lowest form can lie well under it. Against 10 measured activation energies of H₂'s reaction with dangling bonds and of the H's loss, with zero-point terms, HSE06 was 0.35 eV off on average (16% of their size). That missed our marks, but beat predicting no change between like cases. The others' mean misses were: HISS 0.36 eV (17%), r²SCAN 0.39 eV (18%). At the Si and Ge of a channel, its barriers counted from H₂ in the gas were on average 0.33 eV too low (21%), and its energies to free an H atom 0.48 eV too high (18%). Some of the measured barriers count from H₂ dissolved in the oxide, which could move that first error by 0.1 eV (6%) either way. Those are all in Si, SiGe, SiC or SiO₂, and no other material's, passivant's or step's energy was checked. On Al₂O₃ on Si(001): The disorder of so small a cell leaves a built-in field of about 0.7 V/nm in the film, in HSE06, which shifts its levels with depth."], "members": [{"member": "a dangling bond on Si, backed by three Si, at H108, 0.9 Å into the Si from interface 1, the upper (001) face of Si under Al₂O₃", "HSE06": 1.78, "HISS": 1.95, "r²SCAN": 1.66, "RPBE": 1.58}, {"member": "a dangling bond on Si, backed by three Si, at H126, 0.5 Å into the Si from interface 2, the lower (001) face of Si under Al₂O₃", "HSE06": 1.69, "HISS": 1.84, "r²SCAN": 1.6, "RPBE": 1.54}, {"member": "a dangling bond on Si, backed by two Si and one O, at H114, 0.6 Å into the Si from interface 1, the upper (001) face of Si under Al₂O₃", "HSE06": 2.06, "HISS": 2.27, "r²SCAN": 1.98, "RPBE": 1.86}, {"member": "a dangling bond on Si, backed by two Si and one O, at H120, 0.6 Å into the Si from interface 2, the lower (001) face of Si under Al₂O₃", "HSE06": 2.09, "HISS": 2.29, "r²SCAN": 2.01, "RPBE": 1.91}], "agreement": {"margin": 0.05, "all methods": {"on_each_member's_sign": {"agree": 4, "disagree": 0}, "on_each_pair's_order": {"agree": 4, "disagree": 0, "too_close_to_tell": 2}}, "HISS against HSE06": {"on_each_member's_sign": {"agree": 4, "disagree": 0}, "on_each_pair's_order": {"agree": 5, "disagree": 0, "too_close_to_tell": 1}, "mean_difference": 0.183, "mean_absolute_difference_as_percent_of_the_mean_size": 9.6, "mean_absolute_difference_in_changes_between_members_as_percent_of_their_mean_size": 14.2}, "r²SCAN against HSE06": {"on_each_member's_sign": {"agree": 4, "disagree": 0}, "on_each_pair's_order": {"agree": 5, "disagree": 0, "too_close_to_tell": 1}, "mean_difference": -0.0925, "mean_absolute_difference_as_percent_of_the_mean_size": 4.9, "mean_absolute_difference_in_changes_between_members_as_percent_of_their_mean_size": 8.8}, "RPBE against HSE06": {"on_each_member's_sign": {"agree": 4, "disagree": 0}, "on_each_pair's_order": {"agree": 4, "disagree": 0, "too_close_to_tell": 2}, "mean_difference": -0.182, "mean_absolute_difference_as_percent_of_the_mean_size": 9.6, "mean_absolute_difference_in_changes_between_members_as_percent_of_their_mean_size": 11.5}}}]}